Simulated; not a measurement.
{"formula": "MgZnO2", "space_group": "Pmc2_1", "property": "lattice thermal conductivity", "of": {"temperature_K": 600}, "method": {"name": "the phonons' Boltzmann equation with three-phonon, four-phonon and isotope scattering, and wave-like tunnelling between branches, on forces from r²SCAN", "program": "The DFT code, phono3py 4.13 and FourPhonon 1.3, with our own scripts for the force constants", "known_error": "In our test of r²SCAN near 300 K on 44 crystals that are bonded in three dimensions, it lay typically 13% above single crystals' measured values and 50% above polycrystals', and one in ten was off by a factor of 2."}, "notes": ["The conductivity is the ordered model's. Scattering by disorder is left out, so the disordered alloy's may be several times lower, above all where it mixes unlike masses.", "The conductivity is a mean over directions, for the perfect lattice as it is at 0 K, whether or not that survives to this temperature.", "The force constants were fitted to the forces in 178 randomly displaced supercells, with Born charges found by perturbation theory with r²SCAN.", "The strongest bonds set the cubic forces' share, which says little of a loosely held atom.", "The carriers' medians are weighted by the heat that each mode carries, and that of the free path needn't be the product of the other two. These medians follow whichever modes still carry the heat, so more scattering can raise them.", "Branches are counted from the lowest at each wavevector.", "The phonons' mesh has 1,215 wavevectors, and a listed mode's share of the heat is that of all its equivalent wavevectors together. The modes nearest Γ also stand for the longer waves that the mesh misses, so their shares, and those of the lowest frequencies, depend on the mesh.", "Tunnelling between branches is in the conductivity, and is left out of the shares of the heat and of the medians. Tunnelling isn't calculated again for any figure in grains, with one isotope or without four-phonon scattering.", "The grains' walls are taken to scatter every phonon.", "Wavevectors q are in the reciprocal axes of the conventional cell.", "The remaining notes are on the crystal's structure and ground state.", "The gap in r²SCAN is typically 20 to 30% too narrow, by our tests."], "values": {"conductivity_W_per_m_K": 15, "conductivity_by_axis_W_per_m_K": {"a": 17, "b": 12, "c": 14}, "isotopically_pure_conductivity_W_per_m_K": 15, "conductivity_in_100_nm_grains_W_per_m_K": 9.4, "lattice_thermal_diffusivity_mm2_per_s": 4.5, "isochoric_heat_capacity_MJ_per_m3_K": 3.26, "heat_carriers": {"median_free_path_nm": 42, "median_speed_km_per_s": 3.2, "median_lifetime_ps": 12, "percent_of_heat_capacity_that_carries_half_the_heat": 1.4}, "frequency_below_which_heat_is_carried_cm-1": {"50%": 81, "90%": 227}, "percent_of_heat_by_frequency_cm-1": {"0 to 50": 25, "50 to 100": 36, "100 to 150": 18, "150 to 200": 8, "200 to 250": 6, "250 to 300": 4, "over 300": 4}, "percent_of_heat_by_branch": {"1": 26, "2": 25, "3": 21, "4": 5, "5": 3, "6": 3, "7 to 24": 17}, "modes_that_carry_the_most_heat": [{"branch": 3, "at": "q = (1/15, 0, 0)", "equivalent_wavevectors": 2, "frequency_cm-1": 47, "speed_km_per_s": 6.7, "lifetime_ps": 52, "percent_of_heat": 2.2}, {"branch": 3, "at": "q = (0, 1/9, 0)", "equivalent_wavevectors": 2, "frequency_cm-1": 44, "speed_km_per_s": 6.7, "lifetime_ps": 52, "percent_of_heat": 2.1}, {"branch": 3, "at": "q = (0, 1/9, 1/9)", "equivalent_wavevectors": 4, "frequency_cm-1": 65, "speed_km_per_s": 6.5, "lifetime_ps": 28, "percent_of_heat": 2.0}, {"branch": 3, "at": "q = (1/15, 1/9, 1/9)", "equivalent_wavevectors": 8, "frequency_cm-1": 80, "speed_km_per_s": 6.4, "lifetime_ps": 15, "percent_of_heat": 1.8}, {"branch": 3, "at": "q = (1/15, 1/9, 0)", "equivalent_wavevectors": 4, "frequency_cm-1": 64, "speed_km_per_s": 6.5, "lifetime_ps": 26, "percent_of_heat": 1.7}, {"branch": 3, "at": "q = (1/15, 0, 1/9)", "equivalent_wavevectors": 4, "frequency_cm-1": 65, "speed_km_per_s": 6.4, "lifetime_ps": 25, "percent_of_heat": 1.7}, {"branch": 2, "at": "q = (1/15, 1/9, 1/9)", "equivalent_wavevectors": 8, "frequency_cm-1": 40, "speed_km_per_s": 3.3, "lifetime_ps": 54, "percent_of_heat": 1.7}, {"branch": 3, "at": "q = (0, 0, 1/9)", "equivalent_wavevectors": 2, "frequency_cm-1": 51, "speed_km_per_s": 7.0, "lifetime_ps": 28, "percent_of_heat": 1.4}], "heat_capacity_weighted_anharmonic_linewidth_percent_of_frequency": 2.0, "cubic_forces_at_classical_thermal_displacements_percent_of_harmonic": 29, "four_phonon_percent_of_heat_carrying_phonons_scattering": 12, "tunnelling_percent_of_conductivity": 2}, "structure": {"cell": {"a": 3.265, "b": 5.614, "c": 5.153}, "sites": [["Mg", "2a", 0, 0.1706, 0], ["Zn", "2b", 0.5, 0.3329, 0.5002], ["O", "2a", 0, 0.1638, 0.6163], ["O", "2b", 0.5, 0.3324, 0.1146]], "relaxed_in": "r²SCAN", "starting_structure": "an ordered model of a disordered alloy, made by putting other elements into a structure from the Materials Project or the Crystallography Open Database and relaxing it with the learned potential PET-OMat"}, "ground_state": {"method": "r²SCAN", "program": "dft", "energy_above_hull_meV_per_atom": 51, "magnetic_order": "none"}, "notes_on_the_results": {"notes": ["The conductivity would be 14% higher without four-phonon scattering, and 2% lower in the relaxation-time approximation.", "Our own correction for the longest sound waves, which phono3py's mesh samples poorly, gives 11% of the conductivity.", "A separate calculation of its harmonic spectrum, by frozen waves, found no imaginary mode at its own wavevectors."]}, "run_times": {"this_property": ["Drawing of randomly displaced supercells: 1 s on 4 vCPUs (AMD EPYC).", "r²SCAN single point, 182 runs: from 5 s (24 atoms, 2×2×2 k-mesh) to 22 s (40 atoms, 12 k-points) on 4 vCPUs, summing to 34 min.", "r²SCAN DFPT permittivity and Born charges with their ground state (8 atoms, 160 k-points, further k-points of its own for the field's response): 12 s on 16 vCPUs (AMD EPYC).", "phono3py and FourPhonon, phonon Boltzmann transport with three-phonon scattering and randomly sampled four-phonon processes, after a fit of force constants to given forces (8 atoms, 1,215 three-phonon q-points): 4.1 min on 16 vCPUs (AMD EPYC).", "Together these used 3.4 vCPU-hours."]}}